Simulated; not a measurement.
{"formula": "BiMn(BO3)2", "space_group": "P-1", "property": "infrared spectrum", "method": {"name": "r²SCAN+U (U = 1.7 eV on Mn), from the harmonic vibrations at Γ and the Born charges, with those charges from Berry phases, and with the electronic permittivity in HSE06", "program": "dft", "known_error": "In our tests of r²SCAN on 200 measured infrared and Raman lines of 41 crystals, half of the frequencies were within 1.6% and nine in ten within 7%, soft ones worst, but no intensity was compared with a measurement; none of those tests was on a magnet."}, "notes": ["In our tests HSE06's electronic permittivity was 5% below the measured one in MnO, and 7 to 25% below PBEsol+U's in four oxides.", "By symmetry, the optical modes are 12Ag, seen in Raman spectra alone; and 15Au, seen in infrared spectra alone.", "Only a few kinds of bond are examined in naming a mode's motion, so it may also stretch others.", "The lines are at their harmonic, transverse frequencies. Stability away from Γ wasn't calculated. Intensities are areas, averaged over directions and for a mole of the formula as it's written. A relative one has the largest as 100, and is null where symmetry forbids the line. Only the main shares of the kinetic energy are given.", "The values leave out spin–orbit coupling.", "The remaining notes are on the crystal's structure and ground state.", "In our tests on oxides, the gap in r²SCAN with a U missed measured ones by 0.5 eV on average, and was about as often too wide as too narrow.", "r²SCAN+U can choose the wrong magnetic order, or give one to a crystal that really has none.", "With a U, an order of the d orbitals can distort a crystal far more than it really does."], "caution": "Some of these results are doubtful; see the notes after them.", "values": {"infrared_active_lines": 15, "strongest_line_cm-1": 1160, "its_intensity_km_per_mol": 3283, "total_intensity_km_per_mol": 10869, "highest_polar_longitudinal_frequency_cm-1": 1386, "lines": [{"frequency_cm-1": 88, "symmetry": "Au", "relative_intensity": 5, "raman_active": false, "kinetic_energy": "O 59%, Bi 29%"}, {"frequency_cm-1": 120, "symmetry": "Au", "relative_intensity": 6, "raman_active": false, "kinetic_energy": "Bi 43%, O 29%, Mn 23%"}, {"frequency_cm-1": 138, "symmetry": "Au", "relative_intensity": 11, "raman_active": false, "kinetic_energy": "O 48%, Bi 38%"}, {"frequency_cm-1": 163, "symmetry": "Au", "relative_intensity": 4, "raman_active": false, "kinetic_energy": "O 63%, Mn 18%, Bi 16%", "motion": "turns BO₃ groups"}, {"frequency_cm-1": 186, "symmetry": "Ag", "relative_intensity": null, "raman_active": true, "kinetic_energy": "O 88%", "motion": "shifts BO₃ groups"}, {"frequency_cm-1": 210, "symmetry": "Au", "relative_intensity": 1, "raman_active": false, "kinetic_energy": "O 77%, Mn 22%", "motion": "turns BO₃ groups"}, {"frequency_cm-1": 221, "symmetry": "Ag", "relative_intensity": null, "raman_active": true, "kinetic_energy": "O 90%", "motion": "shifts BO₃ groups"}, {"frequency_cm-1": 236, "symmetry": "Au", "relative_intensity": 17, "raman_active": false, "kinetic_energy": "O 77%, Mn 15%", "motion": "turns BO₃ groups"}, {"frequency_cm-1": 268, "symmetry": "Au", "relative_intensity": 9, "raman_active": false, "kinetic_energy": "O 55%, Mn 39%"}, {"frequency_cm-1": 269, "symmetry": "Ag", "relative_intensity": null, "raman_active": true, "kinetic_energy": "O 91%"}, {"frequency_cm-1": 321, "symmetry": "Ag", "relative_intensity": null, "raman_active": true, "kinetic_energy": "O 93%", "motion": "turns BO₃ groups"}, {"frequency_cm-1": 353, "symmetry": "Ag", "relative_intensity": null, "raman_active": true, "kinetic_energy": "O 95%", "motion": "turns BO₃ groups"}, {"frequency_cm-1": 376, "symmetry": "Au", "relative_intensity": 30, "raman_active": false, "kinetic_energy": "Mn 62%, O 33%", "motion": "stretches Mn–O"}, {"frequency_cm-1": 410, "symmetry": "Au", "relative_intensity": 25, "raman_active": false, "kinetic_energy": "Mn 56%, O 36%", "motion": "stretches Mn–O"}, {"frequency_cm-1": 439, "symmetry": "Ag", "relative_intensity": null, "raman_active": true, "kinetic_energy": "O 78%, B 22%"}, {"frequency_cm-1": 596, "symmetry": "Au", "relative_intensity": 5, "raman_active": false, "kinetic_energy": "O 89%", "motion": "bends BO₃ groups"}, {"frequency_cm-1": 610, "symmetry": "Ag", "relative_intensity": null, "raman_active": true, "kinetic_energy": "O 91%", "motion": "bends BO₃ groups"}, {"frequency_cm-1": 624, "symmetry": "Ag", "relative_intensity": null, "raman_active": true, "kinetic_energy": "O 93%", "motion": "bends BO₃ groups"}, {"frequency_cm-1": 626, "symmetry": "Au", "relative_intensity": 4, "raman_active": false, "kinetic_energy": "O 86%", "motion": "bends BO₃ groups"}, {"frequency_cm-1": 713, "symmetry": "Au", "relative_intensity": 17, "raman_active": false, "kinetic_energy": "B 76%, O 23%", "motion": "bends BO₃ groups"}, {"frequency_cm-1": 734, "symmetry": "Ag", "relative_intensity": null, "raman_active": true, "kinetic_energy": "B 66%, O 34%", "motion": "bends BO₃ groups"}, {"frequency_cm-1": 937, "symmetry": "Ag", "relative_intensity": null, "raman_active": true, "kinetic_energy": "O 99%", "motion": "stretches B–O symmetrically"}, {"frequency_cm-1": 939, "symmetry": "Au", "relative_intensity": 2, "raman_active": false, "kinetic_energy": "O 99%", "motion": "stretches B–O symmetrically"}, {"frequency_cm-1": 1160, "symmetry": "Au", "relative_intensity": 100, "raman_active": false, "kinetic_energy": "B 75%, O 25%", "motion": "stretches B–O antisymmetrically"}, {"frequency_cm-1": 1166, "symmetry": "Ag", "relative_intensity": null, "raman_active": true, "kinetic_energy": "B 76%, O 24%", "motion": "stretches B–O antisymmetrically"}, {"frequency_cm-1": 1257, "symmetry": "Au", "relative_intensity": 96, "raman_active": false, "kinetic_energy": "B 74%, O 26%", "motion": "stretches B–O antisymmetrically"}, {"frequency_cm-1": 1299, "symmetry": "Ag", "relative_intensity": null, "raman_active": true, "kinetic_energy": "B 74%, O 26%", "motion": "stretches B–O antisymmetrically"}]}, "structure": {"cell": {"a": 4.756, "b": 4.885, "c": 5.881, "alpha": 90.99, "beta": 111.99, "gamma": 117.88}, "sites": [["Bi", "1a", 0, 0, 0], ["Mn", "1g", 0, 0.5, 0.5], ["B", "2i", 0.4861, 0.2521, 0.7189], ["O", "2i", 0.2179, 0.4881, 0.2813], ["O", "2i", 0.22, 0.2963, 0.7231], ["O", "2i", 0.4629, 0.9671, 0.7385]], "relaxed_in": "r²SCAN+U (U = 1.7 eV on Mn)", "starting_structure": "a calculated one from the Alexandria database"}, "ground_state": {"method": "r²SCAN+U", "program": "dft", "energy_above_hull_meV_per_atom": 23, "magnetic_order": "antiferromagnetic"}, "notes_on_the_results": {"notes": ["The second strongest line, at 1257 cm⁻¹, is 96% as strong as the strongest, so a small error could make them change places.", "The Born charges, as means over directions and each element's atoms, are 4.92 for Bi, 3.53 for Mn, 2.30 for B and −2.17 for O. A line's dipole needn't follow from the mean Born charges, since their principal values run from 0.52 to 3.30 for B and from −3.32 to −0.89 for O.", "The remaining notes are on the crystal's structure and ground state.", "The crystal's relaxation began in space group R-3 with 10 atoms in the primitive cell, and didn't keep that symmetry."]}, "run_times": {"this_property": ["r²SCAN+U finite-difference Γ-point phonons with their ground state (20 atoms, 120 k-points, spin-polarised): 6.7 min on 16 vCPUs (Intel Xeon).", "r²SCAN+U single point with Berry-phase polarisation, 31 runs (20 atoms, 240 k-points, spin-polarised): 28 to 87 s each on 16 vCPUs, summing to 34 min.", "HSE06 single point (20 atoms, 45 k-points, spin-polarised): 7.8 min on 16 vCPUs (Intel Xeon).", "HSE06 DFPT permittivity and Born charges with their ground state (20 atoms, 45 k-points, further k-points of its own for the field's response, spin-polarised): 9.2 min on 32 vCPUs (Intel Xeon).", "Together these used 18 vCPU-hours."]}}